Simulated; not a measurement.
{"material": "Pmmn Cu₃Al(100) on P6₃/mmc Lu(0001)", "family": "joints between two conductors", "design": {"substrate": "Lu", "film": "Cu3Al", "fit": 1}, "method": "One abrupt interface between two stoichiometric slabs in vacuum, at 0 K, with the film strained to the substrate. Indices are on the axes of each space group's standard setting. Each crystal was relaxed beforehand in r²SCAN+rVV10 in VASP. The learned potential PET-MAD ranked its faces and endings, and with D3 chose the arrangement, and but for magnetic metals and some other magnets set the film's thinning and inner displacements and each slab's far face, which DFT holds as they are. r²SCAN+rVV10 in our DFT code (PAW, 480 eV, dipole correction) relaxed up to 6 Å on each side of the interface, and the same atoms of each slab alone, for up to three pairs of endings. The values are those of the pair with the highest work of separation less the cost of its two cuts, which is the potential's less what the bare slabs gain in DFT.", "check_against_measurements": {"summary": "The works were compared with published values for 30 pairs. The 6 pairs of solid elements, whose values rest on estimated surface energies, were 0.27 J/m² off (root mean square), but the 24 of a metal on a carbide, nitride or boride, mostly measured as liquid drops and then raised by 28% (the median by which the solid metals' calculated surface energies exceed their liquids' measured surface tensions), were 1.3 J/m² too high on average, and their differences hardly beat predicting none (1.15 against 1.26 J/m²). The work functions of 41 faces, nearly all of elements, were 0.31 eV off, and 0.11 eV too low on average. Works between other compounds, and the distance, are unchecked. About a fifth of the library was added after this comparison: most of its magnets, ordered alloys and semimetals, every crystal of over 24 atoms, and those with Pr, Nd or a noble gas.", "properties": {"work of separation": {"bar": "missed, with an error in a change of 1.18 J/m², against a bar of 0.45 and 1.44 for predicting no change", "least_change_taken_as_resolved": "1.45 J/m²"}, "contact potential": {"bar": "missed, with an error in a change of 0.41 eV, against a bar of 0.30 and 0.82 for predicting no change", "least_change_taken_as_resolved": "0.45 eV"}}}, "known_limit": "Where our DFT code holds a lanthanide's 4f shell in the core, it uses pslibrary's PAW files with an added f projector. That projector was set by agreement with VASP, so a repeat in VASP isn't wholly independent.", "warnings": ["The 4f electrons of Lu are held in the core, as for a trivalent atom, by pslibrary's PAW files with an added f projector that was set by agreement with VASP.", "Nothing tests how far the two crystals would react in time, or whether this interface could be grown. Other faces, endings or oxygen contents can give very different values."], "substrate": {"formula": "Lu", "space_group": "P6_3/mmc", "lattice_lengths_A": [3.5, 3.5, 5.46], "face": "(0001)", "cells_in_the_ending": 1, "outer_planes_before_relaxing": "Lu, Lu at 2.7 Å", "bare_work_function_eV": 3.59}, "film": {"formula": "Cu3Al", "space_group": "Pmmn", "lattice_lengths_A": [4.175, 5.096, 4.498], "face": "(100)", "cells_in_the_ending": 1, "outer_planes_before_relaxing": "Cu₃Al, Cu₃Al at 2.1 Å", "on_the_relaxed_bare_face": "each element's outermost atom lies at a depth of 0.0 Å for Al and 0.1 Å for Cu", "note": "The lattice lengths are the unstrained crystal's, and the bare levels the strained film's.", "bare_work_function_eV": 4.91}, "fit": "4 cells of Cu₃Al(100) on 9 of Lu(0001), with [01-2] along [11-20], in 95.5 Å² and 141 atoms; the film is strained by +3.0% and +1.1% in the plane and −0.9% along its normal", "values": {"work_of_separation_J_per_m2": 3.21, "shortest_distance_across_A": 2.66, "contact_potential_eV": 1.33}, "standard_errors": {}, "definitions": {"work_of_separation_J_per_m2": "The energy to part the interface into two relaxed slabs, with the film still strained.", "shortest_distance_across_A": "The shortest distance between an atom of the substrate and one of the film.", "contact_potential_eV": "The film's work function less the substrate's, on the bare faces that join."}, "search": ["the learned potential PET-MAD, with D3's dispersion, relaxed 32 placings, and has a work of separation of 3.26 J/m² for this one", "Lu ends, before relaxing and in one cell of its face, in Lu, Lu at 2.7 Å", "Cu₃Al ends, before relaxing and in one cell of its face, in Cu₃Al, Cu₃Al at 2.1 Å"], "other_endings": [], "bonding": "shortest distance across 2.66 Å (Cu–Lu, the film's atom first); contacts within 1.17 times their covalent radii and 0.7 Å of both atoms' shortest: Cu–Lu 23.0 per nm² at 2.66–3.36 Å, Al–Lu 9.4 per nm² at 2.84–3.29 Å", "structure": {"cell_A": [[10.5, 0.0, 0.0], [-5.25, 9.093, 0.0], [0.0, 0.0, 38.4]], "symbols": "Lu Lu Lu Lu Lu Lu Lu Lu Lu Lu Lu Lu Lu Lu Lu Lu Lu Lu Lu Lu Lu Lu Lu Lu Lu Lu Lu Lu Lu Lu Lu Lu Lu Lu Lu Lu Lu Lu Lu Lu Lu Lu Lu Lu Lu Cu Cu Cu Al Cu Cu Cu Al Cu Cu Cu Al Cu Cu Cu Al Cu Cu Cu Al Cu Cu Cu Al Cu Cu Cu Al Cu Cu Cu Al Cu Cu Cu Al Cu Cu Cu Al Cu Cu Cu Al Cu Cu Cu Al Cu Cu Cu Al Cu Cu Cu Al Cu Cu Cu Al Cu Cu Cu Al Cu Cu Cu Al Cu Cu Cu Al Cu Cu Cu Al Cu Cu Cu Al Cu Cu Cu Al Cu Cu Cu Al Cu Cu Cu Al Cu Cu Cu Al", "substrate_atoms": 45, "positions_from_the_learned_potential_A": [[1.75, 1.0, 7.41], [-0.0, 2.02, 10.03], [1.75, 1.01, 12.75], [0.01, 2.0, 15.45], [1.78, 0.99, 18.2], [-0.0, 4.03, 7.41], [-1.75, 5.05, 10.03], [0.0, 4.04, 12.75], [-1.78, 5.03, 15.42], [-0.04, 3.99, 18.12], [-1.75, 7.06, 7.41], [-3.5, 8.08, 10.03], [-1.75, 7.07, 12.75], [-3.5, 8.08, 15.46], [-1.67, 7.02, 18.09], [5.25, 1.0, 7.41], [3.5, 2.02, 10.03], [5.25, 1.01, 12.75], [3.49, 2.03, 15.45], [5.21, 1.03, 18.18], [3.5, 4.03, 7.41], [1.75, 5.05, 10.03], [3.5, 4.04, 12.75], [1.7, 5.08, 15.44], [3.41, 4.08, 18.12], [1.75, 7.06, 7.41], [-0.0, 8.08, 10.03], [1.75, 7.07, 12.75], [0.01, 8.12, 15.42], [1.75, 7.11, 18.13], [8.75, 1.0, 7.41], [7.0, 2.02, 10.03], [8.75, 1.01, 12.75], [7.0, 2.02, 15.46], [8.76, 1.0, 18.12], [7.0, 4.03, 7.41], [5.25, 5.05, 10.03], [7.0, 4.04, 12.75], [5.23, 5.06, 15.45], [6.96, 4.05, 18.19], [5.25, 7.06, 7.41], [3.5, 8.08, 10.03], [5.25, 7.07, 12.75], [3.51, 8.08, 15.45], [5.27, 7.03, 18.2], [-1.71, 7.01, 30.9], [8.8, 2.46, 30.91], [-0.39, 4.73, 30.91], [7.48, 4.74, 30.99], [-0.4, 3.22, 28.86], [7.48, 3.23, 28.86], [-1.72, 5.49, 28.86], [0.91, 5.5, 28.88], [-1.71, 7.01, 26.82], [8.78, 2.46, 26.82], [-0.4, 4.74, 26.82], [7.48, 4.73, 26.82], [-0.38, 3.24, 24.79], [7.46, 3.24, 24.78], [-1.71, 5.5, 24.73], [0.91, 5.5, 24.74], [-1.71, 7.0, 22.61], [8.79, 2.51, 22.84], [-0.39, 4.75, 22.67], [7.48, 4.75, 22.65], [-0.46, 3.14, 20.68], [7.54, 3.12, 20.67], [-1.71, 5.43, 20.48], [0.92, 5.5, 20.59], [10.11, 0.19, 30.9], [4.86, 4.74, 30.91], [6.17, 7.01, 30.91], [3.54, 7.01, 30.99], [6.16, 5.49, 28.86], [3.54, 5.5, 28.86], [4.84, 7.76, 28.86], [-3.03, 7.77, 28.88], [10.1, 0.19, 26.82], [4.85, 4.74, 26.82], [6.16, 7.01, 26.82], [3.55, 7.0, 26.82], [6.16, 5.49, 24.75], [3.54, 5.48, 24.76], [4.86, 7.74, 24.79], [-3.03, 7.77, 24.74], [10.13, 0.18, 22.86], [4.84, 4.73, 22.66], [6.16, 7.0, 22.69], [3.54, 6.99, 22.74], [6.16, 5.52, 20.54], [3.56, 5.59, 20.52], [4.79, 7.88, 20.71], [-3.1, 7.81, 20.59], [2.23, 4.73, 30.9], [2.24, 0.19, 30.91], [3.55, 2.46, 30.91], [0.92, 2.46, 30.99], [3.54, 0.94, 28.86], [0.92, 0.95, 28.86], [2.22, 3.22, 28.86], [4.85, 3.23, 28.88], [2.23, 4.74, 26.82], [2.22, 0.19, 26.82], [3.54, 2.47, 26.82], [0.92, 2.46, 26.82], [3.53, 0.95, 24.75], [0.94, 0.96, 24.79], [2.24, 3.23, 24.76], [4.84, 3.23, 24.75], [2.25, 4.72, 22.65], [2.23, 0.2, 22.68], [3.54, 2.47, 22.66], [0.93, 2.48, 22.73], [3.53, 0.93, 20.54], [0.78, 0.95, 20.71], [2.16, 3.15, 20.52], [4.91, 3.19, 20.59], [6.17, 2.46, 30.9], [0.92, 7.01, 30.91], [7.48, 0.19, 30.91], [4.85, 0.19, 30.99], [2.23, 7.76, 28.86], [-0.4, 7.77, 28.86], [6.16, 0.94, 28.86], [8.78, 0.95, 28.88], [6.16, 2.46, 26.82], [0.91, 7.01, 26.82], [7.47, 0.19, 26.82], [4.86, 0.19, 26.82], [2.22, 7.74, 24.79], [-0.4, 7.76, 24.73], [6.13, 0.95, 24.79], [8.77, 0.96, 24.82], [6.16, 2.46, 22.73], [0.91, 7.0, 22.68], [7.44, 0.17, 22.84], [4.84, 0.18, 22.66], [2.27, 7.86, 20.68], [-0.33, 7.8, 20.49], [6.28, 0.93, 20.67], [8.78, 0.95, 20.96]], "relaxed_positions_A": [[1.75, 1.0, 7.41], [-0.0, 2.02, 10.03], [1.75, 1.01, 12.75], [-0.01, 2.02, 15.45], [1.78, 0.98, 18.27], [-0.0, 4.03, 7.41], [-1.75, 5.05, 10.03], [0.0, 4.04, 12.75], [-1.78, 5.04, 15.42], [-0.03, 4.02, 18.17], [-1.75, 7.06, 7.41], [-3.5, 8.08, 10.03], [-1.75, 7.07, 12.75], [-3.51, 8.08, 15.46], [-1.68, 7.02, 18.14], [5.25, 1.0, 7.41], [3.5, 2.02, 10.03], [5.25, 1.01, 12.75], [3.48, 2.03, 15.44], [5.21, 1.03, 18.24], [3.5, 4.03, 7.41], [1.75, 5.05, 10.03], [3.5, 4.04, 12.75], [1.71, 5.07, 15.43], [3.42, 4.08, 18.2], [1.75, 7.06, 7.41], [-0.0, 8.08, 10.03], [1.75, 7.07, 12.75], [-0.01, 8.1, 15.43], [1.74, 7.09, 18.18], [8.75, 1.0, 7.41], [7.0, 2.02, 10.03], [8.75, 1.01, 12.75], [6.98, 2.03, 15.45], [8.73, 1.01, 18.13], [7.0, 4.03, 7.41], [5.25, 5.05, 10.03], [7.0, 4.04, 12.75], [5.23, 5.06, 15.44], [6.96, 4.05, 18.24], [5.25, 7.06, 7.41], [3.5, 8.08, 10.03], [5.25, 7.07, 12.75], [3.49, 8.09, 15.45], [5.28, 7.04, 18.27], [-1.72, 7.02, 30.95], [8.79, 2.47, 30.95], [-0.4, 4.74, 30.95], [7.47, 4.74, 31.03], [-0.41, 3.23, 28.9], [7.47, 3.24, 28.91], [-1.73, 5.5, 28.91], [0.9, 5.51, 28.92], [-1.72, 7.02, 26.86], [8.77, 2.47, 26.86], [-0.41, 4.75, 26.86], [7.47, 4.74, 26.86], [-0.39, 3.24, 24.83], [7.47, 3.24, 24.82], [-1.69, 5.49, 24.76], [0.93, 5.49, 24.77], [-1.7, 7.01, 22.64], [8.78, 2.51, 22.86], [-0.41, 4.75, 22.69], [7.47, 4.76, 22.68], [-0.44, 3.15, 20.7], [7.57, 3.12, 20.69], [-1.71, 5.42, 20.49], [0.93, 5.49, 20.64], [10.1, 0.2, 30.95], [4.85, 4.74, 30.95], [6.16, 7.01, 30.95], [3.53, 7.02, 31.03], [6.16, 5.5, 28.9], [3.53, 5.51, 28.91], [4.84, 7.77, 28.91], [-3.04, 7.78, 28.92], [10.09, 0.2, 26.86], [4.84, 4.74, 26.86], [6.15, 7.02, 26.86], [3.54, 7.01, 26.86], [6.16, 5.49, 24.78], [3.56, 5.47, 24.79], [4.87, 7.73, 24.83], [-3.01, 7.76, 24.75], [10.12, 0.18, 22.9], [4.83, 4.74, 22.68], [6.14, 7.01, 22.71], [3.52, 7.0, 22.78], [6.16, 5.52, 20.57], [3.57, 5.59, 20.57], [4.78, 7.88, 20.75], [-3.09, 7.81, 20.63], [2.22, 4.74, 30.95], [2.23, 0.2, 30.95], [3.54, 2.47, 30.95], [0.91, 2.47, 31.03], [3.53, 0.95, 28.9], [0.91, 0.96, 28.91], [2.21, 3.22, 28.91], [4.84, 3.23, 28.92], [2.22, 4.74, 26.86], [2.21, 0.2, 26.86], [3.53, 2.48, 26.86], [0.91, 2.47, 26.86], [3.54, 0.95, 24.78], [0.96, 0.95, 24.83], [2.25, 3.22, 24.79], [4.85, 3.22, 24.78], [2.25, 4.72, 22.69], [2.21, 0.22, 22.71], [3.53, 2.48, 22.68], [0.91, 2.49, 22.77], [3.53, 0.94, 20.57], [0.79, 0.95, 20.74], [2.17, 3.15, 20.56], [4.93, 3.18, 20.64], [6.16, 2.47, 30.95], [0.91, 7.02, 30.95], [7.47, 0.19, 30.95], [4.85, 0.2, 31.03], [2.22, 7.77, 28.9], [-0.4, 7.78, 28.91], [6.15, 0.95, 28.91], [8.77, 0.96, 28.92], [6.15, 2.47, 26.86], [0.9, 7.02, 26.86], [7.46, 0.2, 26.86], [4.85, 0.19, 26.86], [2.22, 7.75, 24.83], [-0.38, 7.76, 24.77], [6.15, 0.95, 24.82], [8.79, 0.95, 24.86], [6.17, 2.46, 22.75], [0.9, 7.01, 22.7], [7.44, 0.18, 22.87], [4.83, 0.19, 22.69], [2.27, 7.84, 20.71], [-0.32, 7.81, 20.5], [6.3, 0.92, 20.69], [8.79, 0.94, 20.97]], "largest_force_eV_per_A": 0.021}, "run_times": ["structure search with the learned potential PET-MAD and D3 (141 atoms): 192 s on 16 vCPUs (AMD EPYC).", "r²SCAN+rVV10 relaxation of a slab in our DFT code, 2 runs (45 to 141 atoms): 150 to 3,380 s each on 16 vCPUs (Intel Xeon).", "r²SCAN+rVV10 single point of a slab in our DFT code (141 atoms): 650 s on 60 vCPUs (AMD EPYC).", "r²SCAN+rVV10 single point of a slab in our DFT code (45 atoms): 96 s on 16 vCPUs (AMD EPYC).", "r²SCAN+rVV10 relaxation of a slab in our DFT code (96 atoms): 126 s on 16 vCPUs (AMD EPYC).", "r²SCAN+rVV10 single point of a slab in our DFT code (96 atoms): 163 s on 16 vCPUs (AMD EPYC).", "a step, with no result as it stopped with an error, 2 runs: 4 s each on 16 vCPUs (AMD EPYC)."]}